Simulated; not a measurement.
{"series": "decomposition of an adsorbed fragment, as the site changes (reaction: SiCl₃* → SiCl₂* + Cl*; crystal: Ge; face: (001)-2×1; cover of the other sites: none; other atom's group: Cl)", "what_changes": "the site", "about": "These values are gathered from the members' own records, and the series may have further members that aren't given here. A pair of members is compared in the methods that have both. The methods disagree on it if two put it in opposite orders, each by more than any stated margin, and it's otherwise too close to tell if one is within that margin. Signs are counted likewise. A percentage is null where the mean size is within the margin. Agreement between methods doesn't show that they're right.", "quantities": [{"quantity": "the barrier from the lowest earlier minimum on the surface to the saddle, in eV", "methods_and_checks": ["Plane-wave PAW DFT on slabs in the DFT code, with no zero-point terms. A learned potential proposed the structures, r²SCAN+rVV10 converged them, and any other method is a single point on those. This sort of step missed our check against measurements. Against a barrier that we estimated from the measured lifetime of SiH₃ on Si(001) and an assumed prefactor, with zero-point terms added and the lowest of our mechanisms, r²SCAN+rVV10 was 0.34 eV too low (36% of its size). On the same structures the error was 0.34 eV (37%) in HSE06-D3(BJ), 0.53 eV (56%) in rev-vdW-DF2, 0.40 eV (43%) in RPBE. RPBE has no dispersion term, so can put a state that dispersion binds, as it does a large adsorbed molecule, far too high. The methods' agreement is therefore also counted without it."], "members": [{"member": "at neighbouring atoms of two dimers in one row (Ge–SiCl₃ and Ge–Cl)", "note": "Its own record lists a doubt.", "r²SCAN+rVV10": 1.01, "HSE06-D3(BJ)": 1.03, "rev-vdW-DF2": 0.89, "RPBE": 1.07}, {"member": "at the two atoms of one dimer (Ge–SiCl₃ and Ge–Cl)", "note": "Its own record lists a doubt. Its saddle is very loose, or another motion's.", "r²SCAN+rVV10": 1.21, "HSE06-D3(BJ)": 1.26, "rev-vdW-DF2": 1.06, "RPBE": 1.16}], "agreement": {"margin": 0.03, "all methods but RPBE": {"on_each_member's_sign": {"agree": 2, "disagree": 0}, "on_each_pair's_order": {"agree": 1, "disagree": 0}}, "all methods": {"on_each_member's_sign": {"agree": 2, "disagree": 0}, "on_each_pair's_order": {"agree": 1, "disagree": 0}}, "HSE06-D3(BJ) against r²SCAN+rVV10": {"on_each_member's_sign": {"agree": 2, "disagree": 0}, "on_each_pair's_order": {"agree": 1, "disagree": 0}, "mean_difference": 0.035, "mean_absolute_difference_as_percent_of_the_mean_size": 3.2, "mean_absolute_difference_in_changes_between_members_as_percent_of_their_mean_size": 15.0}, "rev-vdW-DF2 against r²SCAN+rVV10": {"on_each_member's_sign": {"agree": 2, "disagree": 0}, "on_each_pair's_order": {"agree": 1, "disagree": 0}, "mean_difference": -0.135, "mean_absolute_difference_as_percent_of_the_mean_size": 12.2, "mean_absolute_difference_in_changes_between_members_as_percent_of_their_mean_size": 15.0}, "RPBE against r²SCAN+rVV10": {"on_each_member's_sign": {"agree": 2, "disagree": 0}, "on_each_pair's_order": {"agree": 1, "disagree": 0}, "mean_difference": 0.005, "mean_absolute_difference_as_percent_of_the_mean_size": 5.0, "mean_absolute_difference_in_changes_between_members_as_percent_of_their_mean_size": 55.0}}}, {"quantity": "the largest rise on the whole way from the reactants to the products, any desorption included, in eV", "methods_and_checks": ["Plane-wave PAW DFT on slabs in the DFT code, with no zero-point terms. A learned potential proposed the structures, r²SCAN+rVV10 converged them, and any other method is a single point on those. This sort of step missed our check against measurements. Against a barrier that we estimated from the measured lifetime of SiH₃ on Si(001) and an assumed prefactor, with zero-point terms added and the lowest of our mechanisms, r²SCAN+rVV10 was 0.34 eV too low (36% of its size). On the same structures the error was 0.34 eV (37%) in HSE06-D3(BJ), 0.53 eV (56%) in rev-vdW-DF2, 0.40 eV (43%) in RPBE. RPBE has no dispersion term, so can put a state that dispersion binds, as it does a large adsorbed molecule, far too high. The methods' agreement is therefore also counted without it."], "members": [{"member": "at neighbouring atoms of two dimers in one row (Ge–SiCl₃ and Ge–Cl)", "note": "Its own record lists a doubt.", "r²SCAN+rVV10": 1.01, "HSE06-D3(BJ)": 1.03, "rev-vdW-DF2": 0.89, "RPBE": 1.07}, {"member": "at the two atoms of one dimer (Ge–SiCl₃ and Ge–Cl)", "note": "Its own record lists a doubt. Its saddle is very loose, or another motion's.", "r²SCAN+rVV10": 1.21, "HSE06-D3(BJ)": 1.26, "rev-vdW-DF2": 1.06, "RPBE": 1.16}], "agreement": {"margin": 0.03, "all methods but RPBE": {"on_each_member's_sign": {"agree": 2, "disagree": 0}, "on_each_pair's_order": {"agree": 1, "disagree": 0}}, "all methods": {"on_each_member's_sign": {"agree": 2, "disagree": 0}, "on_each_pair's_order": {"agree": 1, "disagree": 0}}, "HSE06-D3(BJ) against r²SCAN+rVV10": {"on_each_member's_sign": {"agree": 2, "disagree": 0}, "on_each_pair's_order": {"agree": 1, "disagree": 0}, "mean_difference": 0.035, "mean_absolute_difference_as_percent_of_the_mean_size": 3.2, "mean_absolute_difference_in_changes_between_members_as_percent_of_their_mean_size": 15.0}, "rev-vdW-DF2 against r²SCAN+rVV10": {"on_each_member's_sign": {"agree": 2, "disagree": 0}, "on_each_pair's_order": {"agree": 1, "disagree": 0}, "mean_difference": -0.135, "mean_absolute_difference_as_percent_of_the_mean_size": 12.2, "mean_absolute_difference_in_changes_between_members_as_percent_of_their_mean_size": 15.0}, "RPBE against r²SCAN+rVV10": {"on_each_member's_sign": {"agree": 2, "disagree": 0}, "on_each_pair's_order": {"agree": 1, "disagree": 0}, "mean_difference": 0.005, "mean_absolute_difference_as_percent_of_the_mean_size": 5.0, "mean_absolute_difference_in_changes_between_members_as_percent_of_their_mean_size": 55.0}}}, {"quantity": "the reaction energy, in eV", "methods_and_checks": ["Plane-wave PAW DFT on slabs in the DFT code, with no zero-point terms. A learned potential proposed the structures, r²SCAN+rVV10 converged them, and any other method is a single point on those. This sort of step missed our check against measurements. Against a barrier that we estimated from the measured lifetime of SiH₃ on Si(001) and an assumed prefactor, with zero-point terms added and the lowest of our mechanisms, r²SCAN+rVV10 was 0.34 eV too low (36% of its size). On the same structures the error was 0.34 eV (37%) in HSE06-D3(BJ), 0.53 eV (56%) in rev-vdW-DF2, 0.40 eV (43%) in RPBE. RPBE has no dispersion term, so can put a state that dispersion binds, as it does a large adsorbed molecule, far too high. The methods' agreement is therefore also counted without it."], "members": [{"member": "at neighbouring atoms of two dimers in one row (Ge–SiCl₃ and Ge–Cl)", "note": "Its own record lists a doubt.", "r²SCAN+rVV10": -0.07, "HSE06-D3(BJ)": -0.02, "rev-vdW-DF2": 0.02, "RPBE": 0.02}, {"member": "at the two atoms of one dimer (Ge–SiCl₃ and Ge–Cl)", "note": "Its own record lists a doubt.", "r²SCAN+rVV10": 0.02, "HSE06-D3(BJ)": 0.06, "rev-vdW-DF2": 0.11, "RPBE": 0.16}], "agreement": {"margin": 0.03, "all methods but RPBE": {"on_each_member's_sign": {"agree": 0, "disagree": 0, "too_close_to_tell": 2}, "on_each_pair's_order": {"agree": 1, "disagree": 0}}, "all methods": {"on_each_member's_sign": {"agree": 0, "disagree": 0, "too_close_to_tell": 2}, "on_each_pair's_order": {"agree": 1, "disagree": 0}}, "HSE06-D3(BJ) against r²SCAN+rVV10": {"on_each_member's_sign": {"agree": 0, "disagree": 0, "too_close_to_tell": 2}, "on_each_pair's_order": {"agree": 1, "disagree": 0}, "mean_difference": 0.045, "mean_absolute_difference_as_percent_of_the_mean_size": 100.0, "mean_absolute_difference_in_changes_between_members_as_percent_of_their_mean_size": 11.1}, "rev-vdW-DF2 against r²SCAN+rVV10": {"on_each_member's_sign": {"agree": 0, "disagree": 0, "too_close_to_tell": 2}, "on_each_pair's_order": {"agree": 1, "disagree": 0}, "mean_difference": 0.09, "mean_absolute_difference_as_percent_of_the_mean_size": 200.0, "mean_absolute_difference_in_changes_between_members_as_percent_of_their_mean_size": 0.0}, "RPBE against r²SCAN+rVV10": {"on_each_member's_sign": {"agree": 0, "disagree": 0, "too_close_to_tell": 2}, "on_each_pair's_order": {"agree": 1, "disagree": 0}, "mean_difference": 0.115, "mean_absolute_difference_as_percent_of_the_mean_size": 255.6, "mean_absolute_difference_in_changes_between_members_as_percent_of_their_mean_size": 55.6}}}]}